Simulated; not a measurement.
{"material": "amorphous Nb₆₁Si₃₉ oxide", "family": "optical oxide films and glasses", "design": {"base": "Nb", "second": "Si", "second_percent": 39, "third": null, "third_percent": 0, "fourth": null, "fourth_percent": 0}, "nominal_atomic_percent": {"Nb": 18.46, "O": 69.74, "Si": 11.8}, "method": "One cell of this glass, which learned potentials quenched from the melt and DFT then relaxed. One cell's values scatter about the glass's. Springs kept the hot anions from pairing. So fast a quench leaves more disorder than a real glass has, and the composition may really crystallise or unmix. VASP then calculated the cells in r²SCAN+rVV10 at one k-point, without spin. A learned potential proposes how the ions follow a strain or a field, and directions in which it slides are pinned. That can leave one cell's modulus a fifth too high. The moduli are Voigt's averages, an upper bound. Neighbours are counted within 1.32 times the cation's usual distance to its three nearest anions, and their means are over the cations. The mean bond length averages each kind of bond's median. The formation energy is from the elements' crystals and molecules, with no correction. The electrons' responses are plain r²SCAN's. The spectrum is of independent electrons on a finer mesh, with the empty bands raised by HSE06's shift. Tauc's line is fitted where α is 30,000 to 200,000 per cm, and no gap is given where it ends well below the cells' lowest transitions. The index is at 633 nm, from ε∞ in a finite field, with that spectrum's dispersion.", "check_against_measurements": {"summary": "Against measurements on dense films and bulk glasses of oxides and oxynitrides, this method's mean error, and its root-mean-square error in a change, were: density 1% low and 5% (45 cases); Young's modulus 18% low and 21% (29 cases); index 1% high and 3% (34 cases); dielectric constant κ 3% low and 37% (76 cases); Tauc gap 13% low and 23% (31 cases, and 1 with no value). Over amorphous materials of all sorts, they were 1% high and 2% for 50 bond lengths, and 1% high and 13% for 53 coordination numbers. No formation energy or thermal conductivity was compared.", "properties": {"density": {"bar": "met", "least_change_taken_as_resolved": "12%"}, "Young's modulus": {"bar": "missed, with an error in a change of 21% (23% among films), against a bar of 11% and 64% for predicting no change", "least_change_taken_as_resolved": "26%"}, "refractive index": {"bar": "missed, with an error in a change of 4.1% among films, against a bar of 3.5% and 19% for predicting no change", "least_change_taken_as_resolved": "7%"}, "dielectric constant κ": {"bar": "missed, with an error in a change of 37% (45% among films), against a bar of 15% and 90% for predicting no change", "least_change_taken_as_resolved": "57%"}, "Tauc gap": {"bar": "missed, with an error in a change of 23%, against a bar of 9% and 39% for predicting no change", "least_change_taken_as_resolved": "26%"}, "mean bond length": {"bar": "missed, with an error in a change of 2.7% among films, against a bar of 2% and 22% for predicting no change", "least_change_taken_as_resolved": "4%"}, "mean coordination number": {"bar": "missed, with an error in a change of 13% (15% among films), against a bar of 10% and 69% for predicting no change", "least_change_taken_as_resolved": "17%"}}}, "atoms_in_the_cell": {"Nb": 18, "O": 67, "Si": 11}, "density_g_per_cm3": 3.467, "youngs_modulus_gpa": 50.661, "mean_coordination": 4.897, "mean_bond_length_angstrom": 1.837, "formation_energy_ev_per_atom": -2.875, "static_dielectric_constant": 12.096, "refractive_index": 1.872, "tauc_gap_ev": 4.539, "bulk_modulus_gpa": 28.693, "shear_modulus_gpa": 21.009, "electronic_dielectric_constant": 3.364, "hse06_gap_between_levels_at_gamma_ev": 4.697, "failures": [], "structure_from_the_learned_potential": {"cubic_cell_side_angstrom": 11.373, "positions_angstrom": {"Nb": [[6.46, 10.204, 2.901], [11.083, 3.26, 6.296], [2.297, 4.852, 3.207], [6.123, 1.939, 1.267], [1.933, 9.902, 10.316], [4.239, 5.867, 6.293], [4.968, 11.061, 6.093], [7.474, 5.2, 0.61], [2.277, 11.184, 7.545], [5.894, 0.995, 9.124], [9.271, 9.431, 4.539], [3.493, 7.415, 9.071], [3.017, 2.92, 5.681], [0.579, 7.816, 4.141], [3.209, 9.445, 2.181], [1.619, 4.361, 9.305], [6.039, 2.241, 5.048], [5.142, 4.44, 9.732]], "O": [[7.75, 2.705, 4.373], [0.263, 1.301, 3.239], [10.019, 7.786, 4.053], [5.496, 2.272, 2.917], [7.332, 8.188, 7.876], [5.969, 6.697, 6.045], [3.087, 4.304, 6.949], [6.356, 1.266, 6.627], [9.052, 4.164, 0.041], [10.318, 1.493, 6.309], [5.823, 3.523, 0.308], [3.416, 5.884, 4.66], [6.803, 5.234, 10.159], [1.193, 3.527, 5.117], [3.196, 10.481, 5.977], [2.029, 0.237, 9.405], [1.926, 6.088, 8.927], [2.674, 9.379, 8.527], [9.879, 4.451, 6.08], [1.876, 8.312, 2.745], [4.391, 0.297, 7.892], [5.298, 1.088, 10.816], [0.057, 9.802, 10.501], [9.978, 3.255, 3.188], [7.487, 8.657, 10.507], [5.612, 9.331, 6.383], [4.114, 6.114, 10.713], [10.125, 2.325, 9.795], [5.864, 6.079, 1.257], [10.822, 2.344, 0.886], [9.684, 0.09, 8.468], [6.186, 11.347, 4.495], [2.166, 1.588, 6.779], [7.733, 4.513, 2.408], [9.397, 0.073, 11.036], [7.703, 8.519, 5.18], [5.54, 2.921, 8.763], [4.198, 1.39, 5.179], [1.074, 3.718, 2.293], [0.871, 5.982, 3.78], [0.281, 4.278, 10.652], [3.263, 5.601, 1.795], [4.709, 9.525, 3.336], [1.073, 8.093, 5.749], [11.216, 10.029, 3.926], [4.095, 8.027, 1.228], [4.726, 5.673, 8.388], [3.407, 7.304, 7.094], [11.349, 10.856, 1.437], [2.159, 10.898, 2.963], [2.918, 10.34, 0.474], [8.415, 10.459, 3.288], [3.208, 3.678, 9.929], [0.554, 3.571, 7.964], [8.453, 6.783, 0.671], [7.942, 2.042, 1.786], [5.17, 3.762, 5.635], [7.698, 1.472, 9.547], [3.262, 3.381, 3.814], [7.059, 8.744, 1.79], [0.478, 10.837, 7.134], [9.485, 9.121, 0.824], [6.531, 10.524, 8.964], [9.497, 10.355, 6.148], [5.134, 8.313, 9.324], [2.383, 8.05, 10.496], [6.025, 11.302, 1.559]], "Si": [[10.378, 3.33, 11.045], [6.64, 8.93, 9.167], [6.69, 8.104, 6.38], [10.345, 0.045, 7.012], [0.562, 11.114, 2.928], [4.342, 6.474, 0.913], [9.221, 0.99, 9.712], [8.083, 8.353, 0.598], [8.39, 3.155, 2.953], [11.26, 2.642, 2.408], [10.384, 10.327, 0.269]]}}, "structure_relaxed_by_dft": {"cubic_cell_side_angstrom": 11.351, "positions_angstrom": {"Nb": [[6.45, 10.162, 2.931], [11.077, 3.238, 6.22], [2.301, 4.809, 3.222], [6.082, 1.914, 1.251], [1.954, 9.926, 10.319], [4.228, 5.844, 6.362], [4.936, 11.024, 6.083], [7.479, 5.201, 0.607], [2.255, 11.2, 7.532], [5.867, 0.987, 9.099], [9.247, 9.432, 4.501], [3.486, 7.428, 9.087], [3.05, 2.943, 5.657], [0.547, 7.78, 4.086], [3.227, 9.452, 2.213], [1.637, 4.35, 9.215], [6.063, 2.197, 5.075], [5.12, 4.413, 9.748]], "O": [[7.747, 2.664, 4.357], [0.255, 1.312, 3.236], [9.961, 7.777, 3.999], [5.516, 2.256, 2.913], [7.329, 8.177, 7.823], [5.95, 6.67, 6.025], [3.079, 4.26, 7.038], [6.37, 1.237, 6.667], [9.06, 4.166, 0.028], [10.298, 1.468, 6.27], [5.775, 3.511, 0.293], [3.362, 5.724, 4.736], [6.789, 5.229, 10.146], [1.242, 3.601, 5.091], [3.156, 10.466, 5.967], [2.033, 0.279, 9.402], [1.943, 6.097, 8.913], [2.7, 9.391, 8.542], [9.869, 4.424, 5.988], [1.869, 8.326, 2.728], [4.347, 0.322, 7.864], [5.223, 1.058, 10.776], [0.076, 9.785, 10.472], [9.95, 3.248, 3.132], [7.523, 8.655, 10.464], [5.559, 9.294, 6.378], [4.1, 6.112, 10.714], [10.09, 2.324, 9.739], [5.878, 6.085, 1.247], [10.831, 2.334, 0.839], [9.571, 0.097, 8.433], [6.178, 0.005, 4.515], [2.127, 1.594, 6.708], [7.698, 4.485, 2.394], [9.409, 0.086, 11.027], [7.622, 8.546, 5.095], [5.523, 2.92, 8.744], [4.207, 1.385, 5.187], [1.093, 3.691, 2.279], [0.867, 5.961, 3.734], [0.305, 4.263, 10.568], [3.3, 5.583, 1.839], [4.717, 9.48, 3.419], [1.023, 8.059, 5.703], [11.17, 10.033, 3.915], [4.101, 8.031, 1.254], [4.728, 5.671, 8.387], [3.401, 7.317, 7.088], [0.029, 10.837, 1.435], [2.178, 10.898, 3.012], [2.934, 10.348, 0.507], [8.394, 10.503, 3.271], [3.197, 3.675, 9.923], [0.519, 3.57, 7.901], [8.463, 6.779, 0.684], [7.912, 2.012, 1.751], [5.151, 3.715, 5.661], [7.645, 1.466, 9.619], [3.277, 3.294, 3.774], [7.059, 8.754, 1.77], [0.452, 10.823, 7.187], [9.497, 9.115, 0.839], [6.503, 10.501, 8.912], [9.478, 10.291, 6.139], [5.152, 8.287, 9.324], [2.392, 8.065, 10.519], [5.944, 11.267, 1.611]], "Si": [[10.378, 3.329, 10.981], [6.653, 8.91, 9.13], [6.662, 8.09, 6.333], [10.291, 0.034, 7.005], [0.579, 11.106, 2.938], [4.344, 6.474, 0.937], [9.18, 0.991, 9.703], [8.097, 8.351, 0.589], [8.358, 3.121, 2.922], [11.241, 2.632, 2.368], [10.399, 10.317, 0.275]]}}, "run_times": ["melt and quench on the learned potential PET-MAD-S 1.6 (with VASP's single points, to correct its pressure), 6 runs (96 to 99 atoms): 7,385 to 14,129 s each on 4 vCPUs (AMD EPYC).", "r²SCAN+rVV10 relaxation in VASP, 6 runs (96 to 99 atoms): 502 to 1,706 s each on 16 vCPUs (AMD EPYC, Intel Xeon).", "r²SCAN response to a field in VASP, 4 runs (96 to 99 atoms): 2,248 to 3,239 s each on 16 vCPUs (AMD EPYC, Intel Xeon).", "r²SCAN response to a field in VASP (again, by damped steps, as the Born charges had missed their sum rule), 3 runs (96 to 99 atoms): 2,039 to 6,392 s each on 16 vCPUs (AMD EPYC, Intel Xeon).", "r²SCAN+rVV10 force constants in VASP, 4 runs (96 to 99 atoms): 432 to 1,193 s each on 16 vCPUs (AMD EPYC, Intel Xeon).", "r²SCAN+rVV10 elastic constants in VASP, with no result: 1,373 s on 16 vCPUs (AMD EPYC).", "HSE06 levels in VASP, 4 runs (96 to 99 atoms): 256 to 433 s each on 16 vCPUs (AMD EPYC, Intel Xeon).", "r²SCAN optical spectrum in VASP, 4 runs (96 to 99 atoms): 895 to 1,356 s each on 16 vCPUs (AMD EPYC, Intel Xeon).", "r²SCAN+rVV10 elastic constants in VASP, 5 runs (96 to 99 atoms): 968 to 2,365 s each on 16 vCPUs (AMD EPYC)."]}